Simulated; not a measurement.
{"formula": "ZrZnGe", "space_group": "P4/nmm", "property": "relaxed structure and formation energy", "method": {"name": "r²SCAN", "program": "dft", "known_error": "On alloys and other crystals with few anions or none in our tests, it missed measured formation enthalpies by 0.05 eV per atom and volumes by 1.5% on average. Its competing phases and elements may have used any of our builds. Put on one zero, their energies agreed within 0.13 meV per atom in nine of ten, but about one magnetic run in fifty ended in another state."}, "notes": ["A learned potential took the relaxation's first steps, and DFT finished it. No distortion of lower symmetry was looked for, except any that an order of spins or orbitals brings, so the crystal may be unstable against one.", "The hull is built from a list of measured and predicted phases of these elements, in the same method. Most of those were relaxed by a learned potential and then loosely by DFT, which in a few left the potential's cell as it was.", "In our tests the cohesive energies of 22 transition metals missed by 0.4 eV per atom on average, and a compound carries its elements' errors in proportion.", "The states at the Fermi level are averaged over about 0.1 eV.", "The formation energy is relative to ω-Zr (lower in r²SCAN than its usual form), hcp Zn and diamond Ge."], "structure": {"origin_choice": 2, "cell": {"a": 3.827, "c": 7.037}, "sites": [["Zr", "2c", 0.25, 0.25, 0.3497], ["Zn", "2a", 0.75, 0.25, 0], ["Ge", "2c", 0.25, 0.25, 0.7403]], "relaxed_in": "r²SCAN", "before_relaxation": {"source": "a calculated one from the Alexandria database", "space_group": "P4/nmm", "origin_choice": 2, "cell": {"a": 3.843, "c": 7.159}, "sites": [["Zr", "2c", 0.25, 0.25, 0.3459], ["Zn", "2a", 0.75, 0.25, 0], ["Ge", "2c", 0.25, 0.25, 0.7329]]}}, "values": {"formation_energy_eV_per_atom": -0.545, "energy_above_hull_meV_per_atom": 56, "cohesive_energy_eV_per_atom": 4.23, "band_gap_eV": 0.0, "states_at_fermi_level_per_eV_per_atom": 0.32, "unenhanced_sommerfeld_coefficient_mJ_per_K2_per_mol_of_atoms": 0.75, "density_g_per_cm3": 7.39, "volume_Å3_per_atom": 17.18, "magnetic_order": "none", "dimensions_of_bonding": 3, "is_polar": false, "nearest_neighbours_Å": {"Zn–Ge": 2.65, "Zr–Ge": 2.75}, "neighbours": {"Zr": "5 Ge (1 at 2.75 and 4 at 2.78 Å), 4 Zn at 3.12 Å and 4 Zr at 3.43 Å", "Zn": "4 Ge at 2.65 Å, 4 Zn at 2.71 Å and 4 Zr at 3.12 Å [cuboctahedron]", "Ge": "4 Zn at 2.65 Å and 5 Zr (1 at 2.75 and 4 at 2.78 Å)"}, "shortest_distances_of_other_pairs_Å": {"Ge–Ge": 3.83}, "lowest_mixture_of_other_formulas": [{"formula": "ZrGe", "space_group": "Pnma", "share_of_atoms": 0.556, "formation_energy_eV_per_atom": -0.875, "structure_is_from": "the Materials Project"}, {"formula": "ZrZn12", "space_group": "I4/mmm", "share_of_atoms": 0.361, "formation_energy_eV_per_atom": -0.151, "structure_is_from": "Alexandria"}, {"formula": "ZrGe2", "space_group": "Cmcm", "share_of_atoms": 0.083, "formation_energy_eV_per_atom": -0.625, "structure_is_from": "the Materials Project"}], "energy_above_that_mixture_meV_per_atom": 47}, "notes_on_the_results": {"notes": ["The crystal lies 56 meV per atom above another structure of this formula, one built by analogy with a form of HfCuGe, in space group I4/mmm. That structure has a formation energy of −0.601 eV per atom and 17.4 Å³ per atom, and is listed with 6 atoms in its primitive cell. On its own mesh of k-points, that structure's gap is zero in r²SCAN.", "No lower state came from starting with parallel spins."]}, "run_times": {"relaxation_and_ground_state": ["The learned potential PET-MAD, first guess at the structure, which DFT may not use (6 atoms): 11 s on 4 vCPUs (AMD EPYC).", "r²SCAN single point, 5 runs (6 atoms): from 6 s (294 k-points, light settings) to 11 s (810 k-points) on 4 vCPUs (Intel Xeon), summing to 47 s.", "r²SCAN relaxation (6 atoms, 384 k-points, 5 steps): 13 s on 4 vCPUs (Intel Xeon).", "r²SCAN single point with band energies (6 atoms, 400 k-points, bands at 205 k-points): 14 s on 4 vCPUs (Intel Xeon).", "Together these used 5.7 vCPU-minutes."]}}